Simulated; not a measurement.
{"step": "the O vacancy + H₂ → 2 H on its cations", "site": "a vacancy of O", "place": "5.8 Å into the amorphous HfO₂ from interface 1, amorphous InGa₃Zn₂O₈ under amorphous HfO₂", "stack": "amorphous HfO₂ on amorphous InGa₃Zn₂O₈", "series": ["the reactions of one O vacancy (at O221, a vacancy of O) in a stack of amorphous HfO₂ on amorphous InGa₃Zn₂O₈, by the reagent", "the step the O vacancy + H₂ → 2 H on its cations, at the O vacancy of amorphous HfO₂ in a stack of amorphous HfO₂ on amorphous InGa₃Zn₂O₈, by its depth at interface 1, amorphous InGa₃Zn₂O₈ under amorphous HfO₂", "the O vacancy + H₂ → 2 H on its cations, at the vacancy that O221 leaves in a stack of amorphous HfO₂ on amorphous InGa₃Zn₂O₈, and in stacks made from the same glass, by the channel's share of In among In and Ga"], "model": "The clean cell has 260 atoms and is 11.0 × 11.0 Å in the plane. It repeats 14 Å of amorphous InGa₃Zn₂O₈ and 12 Å of amorphous HfO₂, with no vacuum. The periodic stack has 14 Å of amorphous InGa₃Zn₂O₈ and 12 Å of amorphous HfO₂, with two abrupt interfaces and no hydrogen. Both glasses were melted and quenched together, with walls to keep their cations from mixing, on the learned potential NEP89, and then annealed on the learned potential PET-MAD, while a restraint kept the layers from polarising along the normal. This one was chosen from 8 that r²SCAN relaxed, by their energies, gaps, built-in fields and odd coordinations. It was quenched as InGaZnO₄, and Ga then replaced half of the In, evenly in depth and on the sites with fewer neighbours. r²SCAN aged it by keeping whichever of 601 local disturbances lowered it, and relaxed its atoms and its period at a fixed area. The glass rearranged on that replacement, with atoms moving by up to 2.3 Å, so a site may have other neighbours than in the InGaZnO₄ stack. It is one model of many possible local structures.", "method": "Plane-wave PAW DFT in our DFT code, with waves that fade out about a cutoff of 510 eV and end at 561, the one k-point (¼, ¼, ¼) and 0.01 eV of Gaussian smearing. A model of springs sketched routes for this step, with its possible partners and the sides from which they meet. A learned potential followed those, and proposed 2 routes. The meta-GGA r²SCAN took a single point at each one's top, and relaxed the ends of each, with all atoms free in a fixed lattice. It ran a climbing-image nudged elastic band of five inner images on 1 of them. The values in the screened hybrid HSE06, the double range-separated hybrid HISS, r²SCAN+rVV10 and the GGA RPBE are single points on r²SCAN's structures. The periodic images of each stage's fitted dipole are removed by this study's own model of layered dielectrics. Every functional's start, top and end were solved with a search for lower electronic states. This is one step at one site of one model, and another mechanism can be lower. The energies have no vibrations, tunnelling or temperature.", "known_errors": "Against 10 measured activation energies of H₂'s reaction with dangling bonds and of the H's loss, with zero-point terms, HSE06 was 0.35 eV off on average (16% of their size). That missed our marks, but beat predicting no change between like cases. The others' mean misses were: HISS 0.36 eV (17%), r²SCAN 0.39 eV (18%). At the Si and Ge of a channel, its barriers counted from H₂ in the gas were on average 0.33 eV too low (21%), and its energies to free an H atom 0.48 eV too high (18%). Some of the measured barriers count from H₂ dissolved in the oxide, which could move that first error by 0.1 eV (6%) either way. Those are all in Si, SiGe, SiC or SiO₂, and no other material's, passivant's or step's energy was checked. In 162 cases drawn at random, a wider search from another seed found a top over 0.1 eV lower in r²SCAN for 11, by up to 1.05 eV (65% of its barrier). In 124 cases, VASP's r²SCAN barrier on the same structures differed by 0.01 eV on average (0.9%).", "notes": ["In r²SCAN an atom over 5 Å away moves by over 0.4 Å between the ends, so the energies may include a change in the stack itself.", "The hybrids' values are single points on r²SCAN's path.", "In HSE06, HISS, r²SCAN, r²SCAN+rVV10 and RPBE the start has two electrons in the stack's own bands, or on atoms further from the site. Its energy then may depend on this thin cell, so no barrier or reaction energy uses it.", "In HSE06, HISS, r²SCAN, r²SCAN+rVV10 and RPBE the top has an electron in the stack's own bands, or on atoms further from the site. Its energy then may depend on this thin cell, so no barrier or reaction energy uses it."], "conventions": "The reaction energy is the end's less the start's. Each is this route's own local minimum, with the reactants or the products side by side, and their lowest form can lie well under it. Atoms keep their numbers in the clean stack, but for added ones and the site's own H, which follow those, and z runs across the layers. Each near atom is given in one periodic image, so a bond may cross the cell's edge. An IAO charge is an atom's charge in our DFT code's intrinsic atomic orbitals.", "bonds_in_r²SCAN": {"broken": ["Zn49–O215", "O73–Hf164", "Hf178–O242", "H261–H262"], "formed": ["Zn49–O98", "Hf164–H262", "Hf166–H262", "Hf167–H262", "Hf176–H261"]}, "paths": {"r²SCAN": {"note": "These energies are of the electronic state that the band followed. With the atoms unmoved, the search for lower states lowered the top by 0.32 eV. Only the start, top and end were searched.", "distance_along_it_angstrom": [0.0, 0.65, 1.36, 1.95, 2.57, 3.26, 3.96], "uncorrected_energy_eV": [0.0], "lengths_angstrom": {"Zn49–O98": [3.02, 2.61, 2.31, 2.25, 2.2, 2.17, 2.16], "Zn49–O215": [2.26, 2.81, 3.16, 3.21, 3.25, 3.29, 3.29], "O73–Hf164": [2.16, 2.15, 2.16, 2.38, 2.8, 3.2, 3.28], "Hf164–H261": [2.27, 2.25, 2.26, 2.09, 1.92, 1.89, 1.89], "Hf164–H262": [2.31, 2.29, 2.26, 2.11, 1.92, 1.91, 1.91], "Hf166–H262": [3.07, 2.97, 2.84, 2.68, 2.54, 2.45, 2.46], "Hf167–H262": [3.08, 2.96, 2.53, 2.13, 1.94, 1.94, 1.94], "Hf176–H261": [2.65, 2.67, 2.6, 2.39, 2.17, 2.11, 2.11], "Hf178–O242": [2.4, 2.4, 2.45, 2.49, 2.56, 2.88, 3.24], "H261–H262": [0.76, 0.76, 0.75, 1.21, 1.82, 1.97, 1.98]}}}, "hydrogen's_vibrations_in_r²SCAN": {"moving_atoms_with_all_others_held": ["H261", "H262"], "harmonic_modes_per_cm": {"start": [364, 466, 528, 698, 1057, 4091], "top": ["747i", 509, 647, 809, 989, 1038], "end": [710, 886, 1027, 1235, 1587, 1739]}, "zero_point_energy_to_add_eV": {"barrier": {"H": -0.199, "D": -0.141}, "reverse_barrier": {"H": -0.198, "D": -0.14}, "reaction_energy": {"H": -0.001, "D": -0.001}}}, "electrons_in_HSE06": {"gap of amorphous InGa₃Zn₂O₈, eV": 2.86, "start": {"iao_charges": {"H261": 0.06, "H262": 0.03, "Hf164": 1.52, "Hf167": 1.54, "Hf176": 1.53}}, "top": {"iao_charges": {"H261": -0.1, "H262": -0.13, "Hf164": 1.5, "Hf167": 1.47, "Hf176": 1.52}, "hirshfeld_spins": {"H261": 0.25, "H262": 0.17, "Hf167": 0.13, "Hf164": 0.11}}, "end": {"iao_charges": {"H261": -0.28, "H262": -0.24, "Hf164": 1.44, "Hf167": 1.42, "Hf176": 1.5}, "localised orbitals over the valence edge of amorphous InGa₃Zn₂O₈": [{"eV": 1.19, "spin": "both", "filling": 1.0, "largest_shares": {"H261": 0.34, "H262": 0.14, "O131": 0.07, "Hf164": 0.06}}]}}, "ends_in_r²SCAN": {"start": [{"atom": "H261", "bonds_angstrom": {"H262": 0.761, "Hf164": 2.27}, "bond_angles_degrees": [83.4]}, {"atom": "H262", "bonds_angstrom": {"H261": 0.761}}, {"atom": "Hf164", "bonds_angstrom": {"O248": 2.037, "O88": 2.057, "O198": 2.105, "O117": 2.133, "O73": 2.157, "H261": 2.27, "O201": 2.303}}, {"atom": "Hf167", "bonds_angstrom": {"O254": 2.033, "O92": 2.042, "O139": 2.064, "O201": 2.084, "O243": 2.109, "O246": 2.313}}, {"atom": "Hf176", "bonds_angstrom": {"O208": 2.061, "O254": 2.08, "O138": 2.081, "O216": 2.092, "O126": 2.118, "O131": 2.127}}], "end": [{"atom": "H261", "bonds_angstrom": {"Hf164": 1.893, "Hf176": 2.112}, "bond_angles_degrees": [142.2]}, {"atom": "H262", "bonds_angstrom": {"Hf164": 1.91, "Hf167": 1.937, "Hf166": 2.459}, "bond_angles_degrees": [101.6, 119.0, 137.3]}, {"atom": "Hf164", "bonds_angstrom": {"H261": 1.893, "H262": 1.91, "O248": 2.036, "O198": 2.087, "O88": 2.119, "O201": 2.28, "O117": 2.81}}, {"atom": "Hf167", "bonds_angstrom": {"H262": 1.937, "O254": 2.04, "O139": 2.062, "O92": 2.076, "O201": 2.092, "O243": 2.216, "O246": 2.278}}, {"atom": "Hf176", "bonds_angstrom": {"O208": 2.064, "O131": 2.091, "O254": 2.096, "H261": 2.112, "O126": 2.12, "O138": 2.141, "O216": 2.238}}]}, "near_atoms_in_r²SCAN_angstrom": {"start": {"H262": [0.04, 0.94, 0.3], "H261": [-0.61, 1.2, 0.0], "Hf164": [0.61, 1.38, -1.9], "Hf167": [-1.22, -1.75, -0.54], "O201": [-0.85, -0.39, -2.07], "O254": [-1.92, -0.9, 1.17], "O202": [2.19, 0.05, 0.97], "O88": [1.97, -0.14, -1.61], "O92": [0.44, -2.34, 0.51], "Hf166": [1.09, -1.29, 2.12], "O126": [0.08, 0.41, 2.64], "O248": [1.79, 2.36, -0.56], "Hf176": [-1.95, 0.87, 2.27], "O198": [-1.05, 2.65, -1.65], "O131": [-2.67, 1.91, 0.56], "Hf153": [2.94, 1.99, 1.23], "O139": [-0.58, -3.37, -1.65], "O117": [0.97, 0.54, -3.83], "O246": [-1.86, -3.56, 0.75], "O208": [-1.23, 2.71, 2.86], "O135": [1.54, 3.17, 2.08], "O243": [-2.99, -2.57, -1.32], "O216": [-2.33, -0.57, 3.74], "O73": [1.33, 3.12, -2.96], "Hf178": [2.81, -0.59, -3.45], "Hf180": [-0.09, -4.61, 0.0], "O138": [-4.01, 0.96, 2.56], "Hf165": [-4.78, 1.11, 0.69], "Hf173": [-1.98, -3.59, -3.14], "O94": [-0.68, 1.4, 5.2], "O242": [4.62, -2.16, -3.56], "O98": [-2.1, 1.28, 7.33], "Zn49": [-0.52, -0.17, 9.46], "O215": [0.02, -0.86, 11.55]}, "top, those over 0.1 Å from the start": {"H262": [0.0, 0.0, 0.0], "H261": [-0.44, 1.1, 0.23], "Hf164": [0.49, 1.24, -1.64], "Hf167": [-1.12, -1.74, -0.52], "O201": [-0.99, -0.45, -2.15], "O202": [2.31, -0.01, 1.03], "O92": [0.48, -2.5, 0.55], "Hf176": [-1.87, 0.89, 2.13], "O117": [0.93, 0.49, -3.73], "O98": [-1.99, 1.19, 7.43], "Zn49": [-0.76, 0.01, 8.89], "O215": [0.07, -0.99, 11.82]}, "end, those over 0.1 Å from the start": {"H262": [-0.01, -0.4, 0.1], "H261": [-0.4, 1.48, 0.62], "Hf164": [0.27, 1.06, -1.1], "Hf167": [-1.17, -1.85, -0.44], "O201": [-1.09, -0.52, -2.04], "O254": [-2.07, -1.04, 1.2], "O88": [1.89, -0.23, -1.55], "O92": [0.45, -2.62, 0.63], "O126": [0.12, 0.32, 2.73], "Hf176": [-1.81, 0.85, 2.05], "O131": [-2.74, 1.85, 0.46], "O117": [0.77, 0.45, -3.8], "O243": [-2.99, -2.72, -1.34], "O73": [1.49, 3.38, -3.08], "Hf178": [2.53, -0.42, -3.47], "O138": [-3.89, 1.02, 2.55], "Hf173": [-1.89, -3.64, -3.1], "O242": [5.04, -2.46, -3.42], "O98": [-1.99, 1.18, 7.48], "Zn49": [-0.8, 0.01, 8.84], "O215": [0.09, -1.0, 11.85]}}, "other_routes_in_r²SCAN": ["Its end relaxed to the start's bonds, or most of the way."], "run_times": ["r²SCAN relaxation in our DFT code (260 atoms): 227 s on 16 vCPUs (AMD EPYC).", "r²SCAN single point with a search for lower states in our DFT code, 5 runs (259 to 261 atoms): 201 to 966 s each on 32 vCPUs (AMD EPYC).", "sketches of the reaction's routes from a model of springs: 4 s on 2 vCPUs (AMD EPYC).", "searches for saddles and their ends with a learned potential, and not DFT (261 atoms): 25 s on one shared H100.", "r²SCAN single point in our DFT code, 2 runs (261 atoms): 139 to 167 s each on 16 vCPUs (AMD EPYC).", "r²SCAN relaxation of a reaction's end in our DFT code, 5 runs (259 to 261 atoms): 230 to 560 s each on 16 vCPUs (AMD EPYC).", "r²SCAN elastic band in our DFT code (261 atoms): 1,828 s on 32 vCPUs (AMD EPYC).", "HSE06 single point with a search for lower states in our DFT code, 4 runs (259 to 261 atoms): 63 to 157 s each on one H200.", "HSE06 single point with a search for lower states in our DFT code (261 atoms): 62 s on one H100.", "HISS single point with a search for lower states in our DFT code, 2 runs (259 to 261 atoms): 87 to 89 s each on one H100.", "HISS single point with a search for lower states in our DFT code, 3 runs (260 to 261 atoms): 109 to 165 s each on one H200.", "RPBE single point with a search for lower states in our DFT code, 5 runs (259 to 261 atoms): 121 to 390 s each on 32 vCPUs (AMD EPYC, Intel Xeon).", "r²SCAN+rVV10 single point with a search for lower states in our DFT code, 5 runs (259 to 261 atoms): 153 to 474 s each on 32 vCPUs (AMD EPYC).", "r²SCAN displacements of hydrogen in our DFT code, 3 runs (261 atoms): 689 to 1,290 s each on 16 vCPUs (AMD EPYC)."]}